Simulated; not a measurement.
{"formula": "Li4Ni5O10", "space_group": "P-1", "property": "relaxed structure and formation energy", "method": {"name": "r²SCAN+U (U = 2.4 eV on Ni)", "program": "dft", "known_error": "On oxides and halides with a U in our tests, it missed measured formation enthalpies by 0.03 eV per atom and volumes by 1% on average. Its competing phases and elements may have used any of our builds. Put on one zero, their energies agreed within 0.13 meV per atom in nine of ten, but about one magnetic run in fifty ended in another state."}, "notes": ["A learned potential took the relaxation's first steps, and DFT finished it. No distortion of lower symmetry was looked for, except any that an order of spins or orbitals brings, so the crystal may be unstable against one.", "The hull is built from a list of measured and predicted phases of these elements, in the same method. Most of those were relaxed by a learned potential and then loosely by DFT, which in a few left the potential's cell as it was.", "The energies of the metals with a U, and of O₂, F₂ and Cl₂, each have a shift that is fitted to measured formation enthalpies.", "A label such as Li1 counts that element's sites, in the structure's order.", "The formation energy is relative to bcc Li, Ni's fitted energy and O₂'s fitted energy.", "The relaxed crystal is itself among the listed phases, one from the Materials Project.", "Its gap is called direct or indirect in the zone of the magnetic cell, which is twice as large as the crystal's primitive cell and folds its bands.", "In our tests on oxides of divalent Mn or Ni, the gap in r²SCAN with a U was mostly too narrow, by up to 1.8 eV.", "r²SCAN+U can choose the wrong magnetic order, or give one to a crystal that really has none."], "caution": "Some of these results are doubtful; see the notes after them.", "structure": {"cell": {"a": 5.032, "b": 5.768, "c": 6.354, "alpha": 104.72, "beta": 96.67, "gamma": 107.58}, "sites": [["Li", "2i", 0.1966, 0.8853, 0.3903], ["Li", "2i", 0.3996, 0.307, 0.8117], ["Ni", "1a", 0, 0, 0], ["Ni", "2i", 0.2031, 0.4029, 0.3997], ["Ni", "2i", 0.3952, 0.7973, 0.7978], ["O", "2i", 0.1041, 0.9185, 0.7007], ["O", "2i", 0.1241, 0.4662, 0.6839], ["O", "2i", 0.3266, 0.337, 0.1267], ["O", "2i", 0.3327, 0.8745, 0.0913], ["O", "2i", 0.4793, 0.7381, 0.514]], "relaxed_in": "r²SCAN+U (U = 2.4 eV on Ni)", "before_relaxation": {"source": "a calculated one from the Materials Project", "space_group": "P-1", "cell": {"a": 5.022, "b": 5.74, "c": 6.337, "alpha": 104.37, "beta": 96.75, "gamma": 107.57}, "sites": [["Li", "2i", 0.1953, 0.8873, 0.3894], ["Li", "2i", 0.4012, 0.3066, 0.8109], ["Ni", "1a", 0, 0, 0], ["Ni", "2i", 0.2031, 0.4031, 0.399], ["Ni", "2i", 0.3948, 0.7971, 0.7977], ["O", "2i", 0.1019, 0.9193, 0.7018], ["O", "2i", 0.1226, 0.4647, 0.6824], ["O", "2i", 0.3233, 0.336, 0.1257], ["O", "2i", 0.3298, 0.8743, 0.0911], ["O", "2i", 0.4804, 0.7377, 0.5123]]}}, "values": {"formation_energy_eV_per_atom": -1.394, "energy_above_hull_meV_per_atom": 17, "band_gap_eV": 0.77, "gap_is_direct": false, "least_direct_gap_eV": 0.93, "density_g_per_cm3": 4.81, "volume_Å3_per_atom": 8.75, "magnetic_order": "antiferromagnetic", "kind_of_order_is_decided_in_this_method": true, "net_moment_μB_per_formula_unit": 0.0, "dimensions_of_bonding": 3, "is_polar": false, "nearest_neighbours_Å": {"Ni–O": 1.86, "Li–O": 2.01}, "neighbours": {"Li1 and Li2": "6 O at 2.01 to 2.25 Å [LiO₆ octahedron, uneven bonds, angles 80 to 103°]", "Ni1": "6 O (2 at 2.01, 2 at 2.02 and 2 at 2.09 Å) [NiO₆ octahedron, angles 79 to 101°]", "Ni2": "6 O at 1.86 to 2.08 Å [NiO₆ octahedron, uneven bonds, angles 80 to 101°]", "Ni3": "6 O at 1.87 to 1.91 Å [NiO₆ octahedron, angles 82 to 98°]", "O1 and O5": "3 Ni at 1.87 to 2.08 Å and 3 Li at 2.04 to 2.25 Å", "O2, O3 and O4": "3 Ni at 1.86 to 2.09 Å and 2 Li at 2.01 to 2.09 Å"}, "shortest_distances_of_other_pairs_Å": {"Li–Li": 2.66, "Ni–Ni": 2.77, "Li–Ni": 2.81}, "lowest_mixture_of_other_formulas": [{"formula": "Li2NiO3", "space_group": "C2/m", "share_of_atoms": 0.517, "formation_energy_eV_per_atom": -1.604, "structure_is_from": "the Materials Project"}, {"formula": "LiNi2O4", "space_group": "P4_332", "share_of_atoms": 0.268, "formation_energy_eV_per_atom": -1.234, "structure_is_from": "the Materials Project"}, {"formula": "Ni7O8", "space_group": "Fm-3m", "share_of_atoms": 0.215, "formation_energy_eV_per_atom": -1.166, "structure_is_from": "our own calculations"}], "energy_above_that_mixture_meV_per_atom": 17}, "notes_on_the_results": {"notes": ["Through its 6 O, Li1 shares edges with 5 Li and 6 Ni, and corners with 6 Ni. Through its 6 O, Li2 shares edges with 4 Li and 6 Ni, and corners with 6 Ni. Through its 6 O, Ni1 shares edges with 4 Li and 6 Ni, and corners with 6 Li. Through its 6 O, Ni2 shares edges with 5 Li and 6 Ni, and corners with 5 Li. Through its 6 O, Ni3 shares edges with 5 Li and 6 Ni, and corners with 4 Li.", "Another structure of this formula, one from the Materials Project in space group P1, lies 11 meV per atom above the crystal.", "Occupations of the d shells' natural orbitals, out of 1 for each spin, with U = 2.4 eV on Ni: Ni1, majority 1.00 × 2, 0.99 × 3 and minority 1.00, 0.99, 0.98, 0.17, 0.15; Ni2, majority 1.00 × 2, 0.99 × 2, 0.59 and minority 0.99 × 3, 0.36, 0.25; Ni3, majority 1.00 × 3, 0.55, 0.53 and minority 1.00 × 3, 0.53, 0.52.", "The electrons with a U may settle in several states, and this is the lowest that a search found in this cell."]}, "run_times": {"relaxation_and_ground_state": ["The learned potential PET-OMat, first guess at the structure, which DFT may not use (19 atoms): 12 s on 4 vCPUs (Intel Xeon).", "r²SCAN+U single point, 32 runs (spin-polarised): from 5 s (19 atoms, 80 k-points, light settings) to 89 s (38 atoms, 126 k-points) on 16 vCPUs, summing to 11 min.", "r²SCAN+U single point (19 atoms, 80 k-points, light settings): 13 s on 4 vCPUs (Intel Xeon).", "r²SCAN+U search for the lowest filling of the orbitals, 3 runs (spin-polarised, light settings): from 78 s (19 atoms, 18 k-points) to 89 s (38 atoms, 8 k-points) on 4 vCPUs (Intel Xeon), summing to 4.2 min.", "r²SCAN+U relaxation, 2 runs (spin-polarised): 36 s (19 atoms, 120 k-points, 8 steps) and 1.7 min (38 atoms, 126 k-points, 7 steps) on 16 vCPUs (Intel Xeon).", "r²SCAN+U single point with band energies, 3 runs (38 atoms, 126 k-points, spin-polarised): from 35 s (bands at 45 k-points) to 3.3 min (bands at 244 k-points) on 16 vCPUs, summing to 5.0 min.", "Together these used 5.1 vCPU-hours."]}}